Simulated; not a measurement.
{"series": "Capture at the (+2/+1) level of Ge_Si in α-quartz SiO₂, alone and with a neighbouring defect", "what_changes": "the neighbour", "about": "These values are gathered from the members' own records, and the series may have further members that aren't given here. A pair of members is compared in the methods that have both. The methods disagree on it if two put it in opposite orders, each by more than any stated margin, and it's otherwise too close to tell if one is within that margin. Signs are counted likewise. A percentage is null where the mean size is within the margin. Agreement between methods doesn't show that they're right.", "quantities": [{"quantity": "the level above the valence band, in eV", "methods_and_checks": ["DFT, in supercells of 120 to 224 sites, with the screened hybrid HSE06, r²SCAN with 1/ε∞ of exact exchange (DD-r²SCAN), the middle-range hybrid HISS and plain r²SCAN. Each has its own band edges and its own curves, along the line between the two charges' minima. A small v is a vacancy. HSE06's levels passed their lab check, missing 55 measured ones, mostly in Si, Ge and GaN, by 0.13 eV on average (10% of the gap), while HISS's and r²SCAN's failed it. HSE06's differences within a host missed by 0.14 eV, nearly their own mean size, its only three in oxides were about 0.4 eV too shallow, and no gate oxide or silicon nitride was checked."], "members": [{"member": "Ge_Si–v_O", "note": "+1 is never the stable charge. Its own record has further notes.", "HSE06": 2.28, "DD-r²SCAN": 3.87, "HISS": 2.96, "r²SCAN": 1.31}, {"member": "C_O–Ge_Si", "note": "+1 is never the stable charge. Its own record has further notes.", "HSE06": 2.74, "DD-r²SCAN": 4.24, "HISS": 3.38, "r²SCAN": 1.81}, {"member": "Ge_Si–Mg_Si", "note": "Its own record has further notes. In Ge_Si–Mg_Si(+2), Mg has left its site. In Ge_Si–Mg_Si(+1), Mg has left its site. It's outside the gap in r²SCAN.", "HSE06": 0.4, "r²SCAN": -0.5}, {"member": "Ge_Si–Cu_i", "note": "Its own record has further notes.", "HSE06": 1.54, "r²SCAN": 0.7}], "agreement": {"margin": 0.03, "all methods": {"on_each_member's_sign": {"agree": 3, "disagree": 1}, "on_each_pair's_order": {"agree": 6, "disagree": 0}}, "r²SCAN against HSE06": {"on_each_member's_sign": {"agree": 3, "disagree": 1}, "on_each_pair's_order": {"agree": 6, "disagree": 0}, "mean_difference": -0.91, "mean_absolute_difference_as_percent_of_the_mean_size": 52.3, "mean_absolute_difference_in_changes_between_members_as_percent_of_their_mean_size": 5.4}, "DD-r²SCAN against HSE06": {"on_each_member's_sign": {"agree": 2, "disagree": 0}, "on_each_pair's_order": {"agree": 1, "disagree": 0}, "mean_difference": 1.55, "mean_absolute_difference_as_percent_of_the_mean_size": 61.6, "mean_absolute_difference_in_changes_between_members_as_percent_of_their_mean_size": 19.6}, "HISS against HSE06": {"on_each_member's_sign": {"agree": 2, "disagree": 0}, "on_each_pair's_order": {"agree": 1, "disagree": 0}, "mean_difference": 0.66, "mean_absolute_difference_as_percent_of_the_mean_size": 26.3, "mean_absolute_difference_in_changes_between_members_as_percent_of_their_mean_size": 8.7}}}, {"quantity": "the mean of the two charges' relaxation energies, in eV", "methods_and_checks": ["DFT, in supercells of 120 to 224 sites, with the screened hybrid HSE06, r²SCAN with 1/ε∞ of exact exchange (DD-r²SCAN), the middle-range hybrid HISS and plain r²SCAN. Each has its own band edges and its own curves, along the line between the two charges' minima. A small v is a vacancy. These missed their lab check: 20 in HSE06, mostly in GaN, were too large by 0.17 eV on average (53% of their mean), as an offset and not a factor, though changes within a host were good to 28%."], "members": [{"member": "Ge_Si–v_O", "note": "+1 is never the stable charge. Its own record has further notes.", "HSE06": 2.6, "DD-r²SCAN": 2.85, "HISS": 2.85, "r²SCAN": 2.45}, {"member": "C_O–Ge_Si", "note": "+1 is never the stable charge. Its own record has further notes.", "HSE06": 1.79, "DD-r²SCAN": 2.03, "HISS": 1.98, "r²SCAN": 1.68}, {"member": "Ge_Si–Mg_Si", "note": "Its own record has further notes. In Ge_Si–Mg_Si(+2), Mg has left its site. In Ge_Si–Mg_Si(+1), Mg has left its site. r²SCAN's rests on an extended curve.", "HSE06": 1.15, "r²SCAN": 0.87}, {"member": "Ge_Si–Cu_i", "note": "Its own record has further notes. r²SCAN's rests on an extended curve.", "HSE06": 1.28, "r²SCAN": 1.17}], "agreement": {"margin": 0.03, "all methods": {"on_each_member's_sign": {"agree": 4, "disagree": 0}, "on_each_pair's_order": {"agree": 6, "disagree": 0}}, "r²SCAN against HSE06": {"on_each_member's_sign": {"agree": 4, "disagree": 0}, "on_each_pair's_order": {"agree": 6, "disagree": 0}, "mean_difference": -0.163, "mean_absolute_difference_as_percent_of_the_mean_size": 9.5, "mean_absolute_difference_in_changes_between_members_as_percent_of_their_mean_size": 11.3}, "DD-r²SCAN against HSE06": {"on_each_member's_sign": {"agree": 2, "disagree": 0}, "on_each_pair's_order": {"agree": 1, "disagree": 0}, "mean_difference": 0.245, "mean_absolute_difference_as_percent_of_the_mean_size": 11.2, "mean_absolute_difference_in_changes_between_members_as_percent_of_their_mean_size": 1.2}, "HISS against HSE06": {"on_each_member's_sign": {"agree": 2, "disagree": 0}, "on_each_pair's_order": {"agree": 1, "disagree": 0}, "mean_difference": 0.22, "mean_absolute_difference_as_percent_of_the_mean_size": 10.0, "mean_absolute_difference_in_changes_between_members_as_percent_of_their_mean_size": 7.4}}}, {"quantity": "the classical barrier to capturing an electron, in eV, where the level is in the gap and the curves give one under 2.5", "methods_and_checks": ["DFT, in supercells of 120 to 224 sites, with the screened hybrid HSE06, r²SCAN with 1/ε∞ of exact exchange (DD-r²SCAN), the middle-range hybrid HISS and plain r²SCAN. Each has its own band edges and its own curves, along the line between the two charges' minima. A small v is a vacancy. These missed their lab check: half of 16 in HSE06 were 0.12 to 2.3 eV where the measured activation energy is under 0.09, so a high one doesn't show that the real capture is slow."], "members": [{"member": "Ge_Si–v_O", "note": "+1 is never the stable charge. Its own record has further notes. HSE06's is not found, as the level stops moving. DD-r²SCAN's and HISS's rest on an extended curve."}, {"member": "C_O–Ge_Si", "note": "+1 is never the stable charge. Its own record has further notes. HSE06's, HISS's and r²SCAN's rest on an extended curve."}, {"member": "Ge_Si–Mg_Si", "note": "Its own record has further notes. In Ge_Si–Mg_Si(+2), Mg has left its site. In Ge_Si–Mg_Si(+1), Mg has left its site. HSE06's is over 2.5."}, {"member": "Ge_Si–Cu_i", "note": "Its own record has further notes. HSE06's is over 2.5."}]}, {"quantity": "the classical barrier to capturing a hole, in eV, where the level is in the gap and the curves give one under 2.5", "methods_and_checks": ["DFT, in supercells of 120 to 224 sites, with the screened hybrid HSE06, r²SCAN with 1/ε∞ of exact exchange (DD-r²SCAN), the middle-range hybrid HISS and plain r²SCAN. Each has its own band edges and its own curves, along the line between the two charges' minima. A small v is a vacancy. These missed their lab check: half of 16 in HSE06 were 0.12 to 2.3 eV where the measured activation energy is under 0.09, so a high one doesn't show that the real capture is slow."], "members": [{"member": "Ge_Si–v_O", "note": "+1 is never the stable charge. Its own record has further notes.", "HSE06": 0.01, "HISS": 0.09, "r²SCAN": 0.08}, {"member": "C_O–Ge_Si", "note": "+1 is never the stable charge. Its own record has further notes.", "r²SCAN": 0.05}, {"member": "Ge_Si–Mg_Si", "note": "Its own record has further notes. In Ge_Si–Mg_Si(+2), Mg has left its site. In Ge_Si–Mg_Si(+1), Mg has left its site."}, {"member": "Ge_Si–Cu_i", "note": "Its own record has further notes. r²SCAN's rests on an extended curve.", "HSE06": 0.02, "r²SCAN": 0.05}]}]}